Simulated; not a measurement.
{"formula": "BaMg2V2O8", "space_group": "I4_1/acd", "property": "effective masses", "method": {"name": "r²SCAN without spin–orbit coupling or phonons, as the bare bands' conductivity masses, averaged over each edge's carriers at 300 K", "program": "The DFT code and BoltzTraP2 26.3.1"}, "notes": ["A carrier's mass is the harmonic mean over directions.", "The distance to the next band is the least at one k-point, among the states within 0.1 eV of the edge.", "A density-of-states mass gives the effective density of states at 300 K, and can lie under the conductivity mass where a band isn't parabolic.", "Coordinates of k are in the reciprocal axes of the conventional cell.", "The remaining notes are on the crystal's structure and ground state.", "In our tests on thirteen oxides of pentavalent V, the gap in r²SCAN was from 13% narrower than the measured one to 30% wider, and more often wider."], "caution": "Some of these results are doubtful; see the notes after them.", "values": {"electron_mass_mₑ": 9.4, "electron_masses_by_direction_mₑ": {"in the ab plane": 13, "along c": 6.2}, "electron_density_of_states_mass_mₑ": 5.7, "effective_density_of_conduction_states_at_300_K_per_cm3": 3.4e+20, "conduction_bottom_at": "Γ", "distance_to_the_next_conduction_band_eV": 0.0, "hole_mass_mₑ": 9.6, "hole_masses_by_direction_mₑ": {"in the ab plane": 12, "along c": 6.8}, "hole_density_of_states_mass_mₑ": 13, "effective_density_of_valence_states_at_300_K_per_cm3": 1.1e+21, "valence_top_at": "zone-boundary point k = (0.5, 0.5, 0)", "distance_to_the_next_valence_band_eV": 0.0}, "structure": {"origin_choice": 2, "cell": {"a": 12.41, "c": 8.459}, "sites": [["Ba", "8a", 0, 0.25, 0.375], ["Mg", "16f", 0.168, 0.418, 0.125], ["V", "16e", 0.0809, 0, 0.25], ["O", "32g", 0.0017, 0.087, 0.654], ["O", "32g", 0.1588, 0.073, 0.3825]], "relaxed_in": "r²SCAN", "starting_structure": "a measured one from the Crystallography Open Database"}, "ground_state": {"method": "r²SCAN", "program": "dft", "energy_above_hull_meV_per_atom": 0, "magnetic_order": "none"}, "notes_on_the_results": {"notes": ["Two bands meet at the valence top."], "on_the_method": {"known_error": "We have no test on bands as narrow as its electrons' and holes', whose masses depend strongly on the functional, and whose real carriers often hop as small polarons."}}, "run_times": {"this_property": ["r²SCAN single point with band energies, 5 runs (52 atoms, 3×3×3 k-mesh): from 18 s (bands at 17 k-points) to 2.4 min (bands at 320 k-points) on 16 vCPUs (AMD EPYC), summing to 6.3 min.", "r²SCAN single point with band energies (52 atoms, 3×3×3 k-mesh, bands at 1 k-point): 23 s on 4 vCPUs (AMD EPYC).", "BoltzTraP2, band interpolation and Boltzmann transport (52 atoms, 34 bands, 105 irreducible k-points): 7 s on 4 vCPUs (AMD EPYC).", "Together these used 1.7 vCPU-hours."]}}